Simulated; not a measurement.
{"molecule": "GeMe3(NHtBu)", "what": "The cross section and rate for the ionisation of (tert-butylamino)trimethylgermane by electrons, with its polarisability, in the gas", "formula": "C7H19GeN", "ligands": {"Me": "methyl", "NHtBu": "tert-butylamido"}, "about": "Each species is calculated as one molecule in vacuum, in its lowest form found. Molecules are chosen to fill series, and some have never been made.", "series": ["The ions of MMe3(NHtBu), in the gas", "The ions of Ge(NHtBu)X3, in the gas", "The ions of GeMe3X, in the gas"], "method": {"structure": "The lowest form found of the neutral, a singlet, from starts that the learned potential OrbMol-v2 proposed. It was relaxed in ωB97X-D3(BJ), in PySCF.", "cross_section": "The binary-encounter-Bethe (BEB) model of Kim and Rudd (Phys. Rev. A 50, 3954), a formula with no fitted constant, on the binding and kinetic energies of Hartree–Fock orbitals from PySCF 2.15.1. Those are in def2-TZVP. The level with the largest share (97%) of the orbital that ωB97X-D3(BJ)'s ion lacks is moved to ωB97M-V's vertical ionisation energy, as is any that lies above that, and the others keep Hartree–Fock's energies, which are often too deep. The rates depend strongly on those levels, so they're rougher than the peak. It's the total over all the ions that a collision gives, but leaves out excitation followed by autoionisation. Orbitals of like energies are listed together. Atoms beyond Ne have that basis uncontracted, and SBKJC core potentials, after Huo and Kim (Chem. Phys. Lett. 319, 576). Ionisation from those cores is left out.", "on_G₀W₀'s_levels": "The same sum, on ωB97X-D3(BJ)'s orbitals in that basis, with their binding energies from PySCF's G₀W₀ (density-fitted, by analytic continuation), and with no level moved. Each estimates a band of the photoelectron spectrum, without spin–orbit coupling, though beyond about 20 eV a real band often breaks up into satellites. Levels that DFT puts deeper than 40 eV only keep DFT's energies, and are marked so. A level's make-up is Löwdin's, in the free atoms' orbitals.", "dipole_and_polarisability": "ωB97M-V without its VV10 term, in PySCF, with all electrons in x2c-TZVPPall and diffuse functions. The polarisability is the electronic part alone, from the dipole in small static fields."}, "checks_against_measurements": ["On 13 measured peak cross sections of main-group molecules (etchants, CO2 and halides of Si, Ga, Ge and Sn), BEB on Hartree–Fock's levels is off by a mean of 1.54 Å² (20.6%), and it misses the limits that were set beforehand (20% in values, 50% in their differences, and 85% of those with the right sign). Its mean signed error is -9.8%, and its largest is 3.71 Å². Its differences between related molecules are 38% off, and 10 of the 11 that are clearly not zero have the right sign. On those 13, BEB on G₀W₀'s levels is off by 22.7%, and misses the limits too. On 7 more (alcohols, oxides of nitrogen and C2H2), which are too few to judge, the two are off by 12.5% and 20.6%, or 16.1% and 19.5% with a rough value for SiMe4.", "The rates, and the cross sections away from the peak, aren't checked.", "On 240 measured photoelectron bands up to 20 eV, of 50 small closed-shell molecules with no metal (matched in order), G₀W₀ is off by a mean of 0.24 eV (1.6%) and at most 1.0 eV, which passes the limit of 3% that was set beforehand. On 58 measured first bands of closed shells, many with heavy atoms, G₀W₀ is off by a mean of 0.15 eV (1.3%) and at most 0.5 eV, which passes the limit of 3% that was set beforehand. Radicals' aren't checked.", "On 16 measured polarisabilities (of hydrides, halides, three metallocenes and OsO4), ωB97M-V is off by a mean of 0.31 Å³ (3.6%), which passes the limit of 6% that was set beforehand, as do its trends. It had no case like this one, so this counts as unchecked."], "vertical_ionisation_energy_eV": {"ωB97M-V": 8.08, "PBE0-D3(BJ)": 7.84, "r²SCAN-D4": 7.72, "B2GP-PLYP-D3(BJ)": 8.06}, "Hartree–Fock_orbitals_[binding_eV,kinetic_eV,electrons]": [[9.5, 42.0, 2, "moved to the ionisation energy"], [11.2, 28.9, 4], [12.0, 36.3, 2], [12.9, 33.7, 4], [13.8, 28.4, 2], [14.0, 31.9, 2], [14.5, 26.8, 8], [15.0, 25.4, 4], [15.3, 24.4, 4], [16.2, 25.6, 4], [17.2, 28.0, 2], [18.0, 25.3, 2], [20.3, 36.4, 2], [25.0, 33.8, 8], [26.0, 30.0, 2], [27.7, 39.3, 2], [31.8, 42.4, 2], [305.1, 435.9, 14], [422.2, 601.9, 2]], "BEB_cross_section_Å²": {"10 eV": 0.36, "12 eV": 0.881, "15 eV": 2.74, "20 eV": 8.39, "30 eV": 16.7, "50 eV": 23.6, "70 eV": 25.0, "100 eV": 24.3, "200 eV": 19.1, "500 eV": 11.1, "1000 eV": 6.7}, "its_peak": {"eV": 74, "Å²": 25.0}, "BEB_rate_coefficient_for_Maxwellian_electrons_m³_per_s": {"kT = 2 eV": {"value": 6e-16, "with_the_methods'_highest_and_lowest_ionisation_energies": [6e-16, 7e-16]}, "kT = 3 eV": {"value": 4.6e-15, "with_the_methods'_highest_and_lowest_ionisation_energies": [4.6e-15, 4.9e-15]}, "kT = 5 eV": {"value": 3e-14, "with_the_methods'_highest_and_lowest_ionisation_energies": [3e-14, 3.1e-14]}, "kT = 10 eV": {"value": 1.7e-13, "with_the_methods'_highest_and_lowest_ionisation_energies": [1.7e-13, 1.7e-13]}}, "on_G₀W₀'s_levels": {"G₀W₀_levels_[binding_eV,kinetic_eV,electrons,make-up]": [[8.4, 43.8, 2, "70% N 2p, 21% C 2p"], [10.5, 29.6, 4, "64% C 2p"], [11.1, 36.8, 2, "54% C 2p"], [12.0, 34.3, 4, "60% C 2p, 25% H 1s"], [13.0, 29.1, 2, "56% C 2p, 42% H 1s"], [13.1, 33.0, 2, "47% C 2p, 34% H 1s"], [13.7, 27.4, 8, "58% C 2p, 37% H 1s"], [13.9, 27.1, 2, "58% C 2p, 34% H 1s"], [14.3, 24.8, 6, "58% C 2p, 34% H 1s"], [15.1, 26.1, 4, "64% C 2p, 26% H 1s"], [15.9, 28.6, 2, "56% C 2p, 23% H 1s"], [16.5, 25.7, 2, "34% C 2p, 25% N 2p"], [18.3, 37.0, 2, "26% C 2p, 25% H 1s"], [22.1, 34.6, 8, "49% C 2s, 36% H 1s"], [22.7, 30.9, 2, "46% C 2s, 32% H 1s"], [23.9, 39.2, 2, "35% C 2s, 21% H 1s"], [27.0, 42.5, 2, "34% C 2s, 33% N 2s"], [279.2, 435.5, 14, "99% C 1s", "DFT's"], [391.0, 601.4, 2, "100% N 1s", "DFT's"]], "BEB_cross_section_Å²": {"10 eV": 0.27, "12 eV": 1.04, "15 eV": 3.79, "20 eV": 10.4, "30 eV": 19.6, "50 eV": 26.7, "70 eV": 28.0, "100 eV": 26.9, "200 eV": 21.0, "500 eV": 12.1, "1000 eV": 7.28}, "its_peak": {"eV": 70, "Å²": 28.0}, "BEB_rate_coefficient_for_Maxwellian_electrons_m³_per_s": {"kT = 2 eV": 6.9e-16, "kT = 3 eV": 5.6e-15, "kT = 5 eV": 3.7e-14, "kT = 10 eV": 2e-13}, "agreement": "Its first level, at 8.38 eV, is 4% above ωB97M-V's vertical ionisation energy. Its peak is 12% above that on Hartree–Fock's levels, and its rate at kT = 3 eV is 22% above theirs."}, "in_ωB97M-V": {"dipole_moment_D": 0.56, "mean_polarisability_Å³": 18.9}, "atoms_in_ωB97X-D3(BJ)_Å": "Ge 0.000 0.000 0.000; C 1.863 -0.528 0.233; H 2.044 -1.489 -0.273; H 2.090 -0.647 1.303; H 2.553 0.217 -0.189; C -1.174 -1.453 0.560; H -2.231 -1.182 0.414; H -0.970 -2.361 -0.028; H -1.017 -1.687 1.623; C -0.320 0.394 -1.892; H -1.368 0.684 -2.060; H -0.109 -0.504 -2.494; H 0.329 1.205 -2.255; C -0.233 3.488 2.340; C -0.096 2.795 0.976; C 1.353 2.914 0.493; C -1.036 3.474 -0.036; N -0.423 1.376 1.157; H 0.447 3.026 3.072; H -1.263 3.388 2.722; H -0.002 4.563 2.269; H 1.649 3.972 0.416; H 1.481 2.462 -0.503; H 2.036 2.409 1.193; H -0.950 3.004 -1.027; H -0.808 4.548 -0.143; H -2.084 3.382 0.294; H -1.357 1.270 1.532", "run_times": ["ωB97X-D3(BJ) relaxations of a neutral species, with its vibrations, and its single points in four functionals and with spin–orbit coupling, and its ions at that structure, its Hartree–Fock orbitals and its dipole in small fields, in PySCF (28 atoms): 882 s on 16 vCPUs (Intel Xeon).", "ωB97X-D3(BJ) single points of a neutral and its cation, with the neutral's Hartree–Fock orbitals and G0W0 levels, in PySCF (28 atoms): 186 s on 16 vCPUs (Intel Xeon)."]}